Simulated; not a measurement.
{"formula": "C34H24F6MnN4O8", "space_group": "P-1", "property": "magnetic ground state among collinear orders", "method": {"name": "r²SCAN+rVV10", "program": "dft", "known_error": "On insulators without a U in our tests, it told rightly whether a magnet has a net moment or is an antiferromagnet in 124 of 135, missed measured ordered moments by 0.4 μB on average, and gave an order to 9 of 22 that really have none. Its competing phases and elements may have used any of our builds. Put on one zero, their energies agreed within 0.13 meV per atom in nine of ten, but about one magnetic run in fifty ended in another state."}, "notes": ["The moments are spins alone, and a site's is that within a sphere whose radius is about 0.4 of its atom's shortest bond.", "Without a U, the gap in r²SCAN+rVV10 of a compound with moments on an open d shell can be several times too narrow."], "caution": "Some of these results are doubtful; see the notes after them.", "structure": {"cell": {"a": 6.853, "b": 8.218, "c": 13.623, "alpha": 78.5, "beta": 84.56, "gamma": 80.77}, "sites": [["N", "2i", 0.0243, 0.7529, 0.1122], ["N", "2i", 0.2554, -0.0057, 0.4595], ["H", "2i", 0.0387, 0.1268, 0.7674], ["H", "2i", 0.0369, 0.6164, 0.361], ["H", "2i", 0.0907, 0.609, 0.0027], ["H", "2i", 0.1266, 0.1296, 0.2226], ["H", "2i", 0.1724, 0.3419, 0.1188], ["H", "2i", 0.215, 0.4092, 0.4481], ["H", "2i", 0.2217, 0.8723, 0.3454], ["H", "2i", 0.2894, 0.1384, 0.5624], ["H", "2i", 0.2892, 0.809, 0.5263], ["H", "2i", 0.3611, 0.1063, 0.0555], ["H", "2i", 0.3587, 0.9234, 0.0403], ["H", "2i", 0.4397, 0.4483, 0.9282], ["Mn", "1a", 0, 0, 0], ["C", "2i", 0.011, 0.7524, 0.211], ["C", "2i", 0.0539, 0.6079, 0.2822], ["C", "2i", 0.0796, 0.6055, 0.0829], ["C", "2i", 0.1122, 0.4534, 0.2518], ["C", "2i", 0.1236, 0.4552, 0.1487], ["C", "2i", 0.1607, 0.2955, 0.3239], ["C", "2i", 0.1646, 0.1399, 0.2962], ["C", "2i", 0.2073, 0.2943, 0.4219], ["C", "2i", 0.214, -0.0055, 0.3656], ["C", "2i", 0.2522, 0.1424, 0.4865], ["C", "2i", 0.325, 0.7866, 0.8916], ["C", "2i", 0.3284, 0.7322, 0.7162], ["C", "2i", 0.3409, 0.6284, 0.6454], ["C", "2i", 0.362, 0.6726, 0.8166], ["C", "2i", 0.3901, 0.4567, 0.6822], ["C", "2i", 0.4119, 0.5002, 0.8503], ["C", "2i", 0.4229, 0.3948, 0.7823], ["O", "2i", 0.1621, 0.8837, 0.887], ["O", "2i", 0.2756, 0.0193, 0.0633], ["O", "2i", 0.3061, 0.6806, 0.5492], ["O", "2i", 0.4483, 0.7717, 0.9567], ["F", "2i", 0.2845, 0.8987, 0.682], ["F", "2i", 0.3988, 0.3492, 0.6193], ["F", "2i", 0.4641, 0.2276, 0.8115]], "relaxed_in": "r²SCAN+rVV10", "starting_structure": "a measured one from the Crystallography Open Database"}, "values": {"magnetic_order": "ferromagnetic", "kind_of_order_is_decided_in_this_method": false, "net_moment_μB_per_formula_unit": 5.0, "magnetisation_T": 0.079, "site_moments_μB": {"Mn": 4.16}, "list_of_orders": [{"order": "spins opposed in all of the Mn–Mn pairs at 6.85 Å, none at 8.22 Å and all at 13.62 Å", "energy_meV_per_magnetic_atom": -0.3}, {"order": "spins opposed in all of the Mn–Mn pairs at 6.85 Å, all at 8.22 Å and none at 13.62 Å", "energy_meV_per_magnetic_atom": -0.3}, {"order": "spins opposed in all of the Mn–Mn pairs at 6.85 Å, all at 8.22 Å and all at 13.62 Å", "energy_meV_per_magnetic_atom": -0.3}, {"order": "spins opposed in all of the Mn–Mn pairs at 6.85 Å, none at 8.22 Å and none at 13.62 Å", "energy_meV_per_magnetic_atom": -0.3}, {"order": "parallel spins", "energy_meV_per_magnetic_atom": 0}]}, "ground_state": {"method": "r²SCAN+rVV10", "program": "dft", "energy_above_hull_meV_per_atom": 291}, "notes_on_the_results": {"notes": ["By their coarse meshes of k-points, the list's energies can be several meV off.", "The lowest orders that were compared lie within 1 meV per magnetic atom of each other, so in this method the crystal would order only below about 10 K, if at all, unless other pairs of spins couple more strongly.", "Its volume ends 7% smaller than in the measured structure from which it began. The calculation leaves out thermal and zero-point expansion.", "The magnetic order is undecided, since the lowest states are too close to rank with confidence. One of them has opposed spins and no net moment, and the values are for another.", "No state is clearly lower than this one, of those found from eight collinear starts. The list's distances and energies, per Mn, are from rougher runs with fewer k-points, on the structure relaxed from parallel spins. With the full k-points, and relaxed only where that promised a gain, the best other state lies 0.3 meV per Mn lower. That is so slight that parallel spins are shown by convention. The list leaves out further states, from 0.0 up.", "Holding a net 1 μB per Mn in place of 5 costs 1.8 eV with no atom moved, so that wasn't relaxed. Holding a net 3 μB per Mn in place of 5 costs 1.5 eV with no atom moved, so that wasn't relaxed."]}}